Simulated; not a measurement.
{"formula": "RbMnCl3·2H2O", "space_group": "P-1", "property": "electronic permittivity and Born charges", "method": {"name": "HSE06 perturbation theory, with the ions held, on the structure from r²SCAN+U (U = 1.7 eV on Mn), in its magnetic order", "program": "dft", "known_error": "In our tests of HSE06 on 15 magnetic insulators, beside four in which it gave no value or didn't finish, the electronic permittivity was typically 6% from the measured one, and no crystal's mean error was much over 10%, except in two compounds of Eu, whose values were 20 and 51% too high, but no tested crystal was molecular or hydrogen-bonded."}, "notes": ["The indices and the reflectance, at normal incidence, hold well below the gap and above the vibrations, and the polarisability is by Clausius and Mossotti's relation. A single permittivity is a mean over directions, and the single index and the reflectance follow from the mean electronic permittivity. The principal indices are listed lowest first, and the birefringence is their spread.", "Tensors have x along a and y in the plane of a and b, and a Born tensor is that of the atom at its site's listed position, with a row for each direction of the field. An element's sites are numbered in the structure's order.", "The structure's stability wasn't tested in HSE06.", "The remaining notes are on the crystal's structure and ground state.", "In our tests on five chlorides and bromides, the gap in r²SCAN with a U was up to 1.5 eV too narrow.", "r²SCAN+U can choose the wrong magnetic order, or give one to a crystal that really has none."], "caution": "Some of these results are doubtful; see the notes after them.", "values": {"electronic_permittivity": 2.59, "refractive_index": 1.61, "principal_refractive_indices": [1.577, 1.592, 1.655], "birefringence": 0.078, "reflectance_below_the_gap": 0.054, "electronic_polarisability_Å3_per_formula_unit": 14.8, "electronic_permittivity_tensor": [[2.62, 0.06, -0.11], [0.06, 2.55, -0.03], [-0.11, -0.03, 2.59]], "born_charges_e": [{"site": "Rb", "mean": 1.24, "tensor": [[1.26, -0.01, 0], [-0.01, 1.22, -0.01], [0.01, -0.03, 1.25]]}, {"site": "Mn", "mean": 2.28, "tensor": [[2.28, 0.03, -0.18], [-0.02, 2.27, 0.09], [-0.18, 0.07, 2.28]]}, {"site": "O1", "mean": -1.17, "tensor": [[-1.28, -0.02, -0.09], [-0.02, -1.05, 0.31], [-0.02, 0.25, -1.17]]}, {"site": "O2", "mean": -1.16, "tensor": [[-1.26, 0.01, 0.04], [0, -0.94, 0.21], [-0.03, 0.23, -1.27]]}, {"site": "H1", "mean": 0.56, "tensor": [[1.02, 0.1, -0.05], [0.1, 0.36, 0.05], [-0.04, 0.06, 0.3]]}, {"site": "H2", "mean": 0.55, "tensor": [[0.93, 0.05, -0.03], [0.07, 0.38, 0.06], [0, 0.05, 0.34]]}, {"site": "H3", "mean": 0.61, "tensor": [[0.34, 0.12, -0.2], [0.12, 0.52, -0.29], [-0.21, -0.29, 0.96]]}, {"site": "H4", "mean": 0.6, "tensor": [[0.3, 0.08, -0.13], [0.11, 0.69, -0.43], [-0.17, -0.36, 0.81]]}, {"site": "Cl1", "mean": -1.2, "tensor": [[-1.31, -0.15, 0.27], [-0.15, -1.03, 0.19], [0.28, 0.21, -1.26]]}, {"site": "Cl2", "mean": -1.16, "tensor": [[-1.29, -0.14, 0.28], [-0.15, -1.08, -0.15], [0.27, -0.16, -1.11]]}, {"site": "Cl3", "mean": -1.15, "tensor": [[-0.98, -0.07, 0.09], [-0.05, -1.33, -0.03], [0.09, -0.03, -1.14]]}]}, "structure": {"cell": {"a": 6.579, "b": 7.024, "c": 8.997, "alpha": 91.91, "beta": 108.27, "gamma": 113.06}, "sites": [["Rb", "2i", 0.24, 0.0642, 0.3291], ["Mn", "2i", 0.4989, 0.3309, 0.8308], ["O", "2i", 0.2487, 0.7523, 0.999], ["O", "2i", 0.2439, 0.4251, 0.6701], ["H", "2i", 0.0866, 0.7164, 0.9907], ["H", "2i", 0.1239, 0.4544, 0.694], ["H", "2i", 0.2491, 0.4735, 0.5704], ["H", "2i", 0.2687, 0.8158, 0.9065], ["Cl", "2i", 0.2601, 0.5801, 0.3465], ["Cl", "2i", 0.2545, 0.2816, 0.0085], ["Cl", "2i", 0.2728, 0.9533, 0.693]], "relaxed_in": "r²SCAN+U (U = 1.7 eV on Mn)", "starting_structure": "a measured one from the Crystallography Open Database"}, "ground_state": {"method": "r²SCAN+U", "program": "dft", "energy_above_hull_meV_per_atom": 0, "magnetic_order": "antiferromagnetic"}, "notes_on_the_results": {"notes": ["Those differ slightly, which adds to the error of any difference between the runs, and can by itself fail a check.", "The field's k-mesh was a little too coarse. So HSE06's response is corrected by half of the change that PBEsol+U shows from that mesh to a converged one, since HSE06's electronic permittivity changed by about that share in our tests. Uncorrected, the mean electronic permittivity is 2.58."]}, "run_times": {"this_property": ["HSE06 single point (44 atoms, 6 k-points, spin-polarised): 51 s on 16 vCPUs (AMD EPYC).", "HSE06 DFPT permittivity and Born charges with their ground state (44 atoms, 6 k-points, spin-polarised): 33 min on 32 vCPUs (AMD EPYC).", "PBEsol+U single point, 2 runs (44 atoms, spin-polarised): 14 s (18 k-points) and 32 s (72 k-points) on 16 vCPUs (AMD EPYC).", "PBEsol+U single point with band energies, 2 runs (44 atoms, 72 k-points, spin-polarised): 52 s (bands at 44 k-points) and 71 s (bands at 94 k-points) on 16 vCPUs (AMD EPYC).", "PBEsol+U DFPT permittivity and Born charges with their ground state (44 atoms, 6 k-points, spin-polarised): 2.3 min on 16 vCPUs (AMD EPYC).", "PBEsol+U DFPT permittivity and Born charges with their ground state (44 atoms, 18 k-points, further k-points of its own for the field's response, spin-polarised): 89 s on 16 vCPUs (AMD EPYC).", "Together these used 20 vCPU-hours."]}}